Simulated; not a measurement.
{"film": "amorphous In–Ga–Zn oxide (In:Ga:Zn = 1:1:2)", "defect": "one H in an oxygen vacancy", "method": "Plane-wave PAW DFT in VASP 6.6.1, with the potentials In_d, Ga_d_GW, Zn, O and H, at 450 eV, in a periodic amorphous cell of about 72 metal atoms, made self-consistent at the one k-point (¼, ¼, ¼). Each run begins with a rough one in PBEsol, which in a charged cell gives a BRMIX warning, as it starts from neutral atoms. Every run is a single point at a structure that r²SCAN relaxed in our DFT code, in a cell that a learned potential had quenched. A defect's structure is a minimum from a search about one site. It needn't be the lowest there, nor its charge the stable one. The cell has one defect for about 100 O, and a uniform background cancels any charge. Its O are matched to the perfect film's by the least movement, which also names any vacant site, and a distance from the defect is from the nearest of that site and its H. r²SCAN and LAK are meta-GGAs, and HSE06 is a screened hybrid. A quadrupole coupling, as NMR sees it, is C_Q = eQV_zz/h, where V_zz is the largest principal value in size of the electric field gradient at the nucleus, with the atoms at rest and no spin. η is that tensor's asymmetry, from 0 to 1, and near 1 the sign of C_Q means little. Q is 2.85783 for ²H, −25.58 for ¹⁷O, 772 for ¹¹⁵In, 107 for ⁷¹Ga and 122 for ⁶⁷Zn, in mb (Pyykkö, Mol. Phys. 116, 1328, 2018), the last good to 8%. The cores are frozen, so their polarisation is left out. The atoms described are any H, any hydroxyl's O, the nearest metal to any H on metal and, where electrons are trapped, the nearby metal or pair of metals whose spheres gain most s electrons in r²SCAN. Beside an H, those must also match the metals that hold the electrons in our DFT code. If that leaves no O or no metal, the most changed one is added, which is that within 4 Å whose 1s level the defect moves most, up or down. In, Ga and Zn count as bonded to O within 2.65, 2.35 and 2.5 Å, and to H within 2.45, 2.2 and 2.25, and H to O within 1.3.", "film's_making": "The film is modelled by 8 cubic, periodic and stoichiometric cells of 162 atoms, with no surface and no hydrogen of their own. A learned potential cooled each from a melt, at 30 K/ps from 1,900 to 700 K, at no pressure. Most compositions were cooled more slowly, but those like this one then tend to crystallise. r²SCAN relaxed the cells to zero pressure, though a cube keeps a shear stress of about 1 GPa, and aged them: it put a vacancy (neutral, and +2) or a proton at each O, or a hydride beside each metal atom, relaxed, undid that and relaxed again, and kept any form that was over 0.04 eV lower with no O–O or metal–metal bond. A wider search can still find lower ones. A sputtered or ALD film isn't made so, and its structure may differ.", "known_errors": "Against PySCF's r²SCAN with all electrons in 11 small molecules, the gradients at In, Ga and Zn were on average 10 to 12% too small with the usual potentials, and 2 to 4% with semicore ones, which free the next s and p shells. With either they were about 4% too small at O, and 3% too large at H. In four cells of amorphous InGaZnO₄, semicore potentials raised In's by 10%, Ga's by 9% and Zn's by 4%. No value here is corrected for that. In five defects' cells with the usual potentials, a cutoff of 600 eV or four k-points moved an element's in r²SCAN by under 1% on average. No larger cell was tried, and no second code has repeated a film.", "lab_check": "Against seven measured couplings of Zn, Ga and O in crystalline oxides and hydroxides, r²SCAN's median miss was 20%, which misses our bar of 15%, LAK's 20% and HSE06's 18%. r²SCAN's were 20 to 26% too small at three Ga, 43% at the one Zn, and up to 17% too large at three O. With semicore potentials, which we tried afterwards, its median miss was 18%. We found none at In or H, or in a film.", "series": "Quadrupole couplings: single H atoms in oxygen vacancies in amorphous In–Ga–Zn oxide (In:Ga:Zn = 1:1:2)", "cell": {"name": "cell 7, site 108", "atoms_with_no_defect": "In18 Ga18 Zn36 O90", "side_Å": 12.91, "film's_density_g/cm³": 5.67}, "charge": "−1", "hydrogen_is": "H on metal", "metals_about_the_vacant_site_in_the_perfect_film": "GaZn2", "atoms_within_4_Å_of_the_defect_or_described_below,_by_their_numbers_in_this_cell,_xyz_in_Å": "the vacant site: 1.42 0.62 -0.57; H 161: 0.00 0.00 0.00; Zn 52: 1.70 2.07 -1.13; Zn 58: 0.21 1.23 1.01; Ga 35: 1.61 -0.30 -1.97; Zn 67: -0.81 -1.55 -0.06; O 153: 0.59 -1.89 -1.66; O 110: -2.14 -0.69 1.37; O 106: -1.96 0.39 -1.83; O 85: 1.02 2.99 0.73; O 160: 0.41 0.22 2.72; O 140: 0.27 -2.48 1.31; O 72: -1.59 2.13 0.98; O 120: 0.06 2.71 -2.00; In 13: -2.92 0.73 -0.01; Ga 21: 1.33 -1.38 2.36; O 90: 0.60 0.27 -3.52; O 101: 2.98 -0.88 1.83; Ga 18: -0.76 1.35 -2.88; Ga 25: -1.35 -0.14 3.00; O 86: 3.17 3.35 -1.31; O 84: 3.10 -1.25 -2.78; O 143: 4.82 0.13 -0.56; Zn 48: 4.07 -1.45 0.33; O 88: -2.47 -2.40 -0.88; Zn 43: 1.18 -3.51 -0.09; Zn 53: -2.58 -1.37 -2.56; Zn 51: 3.69 0.66 2.61; In 5: 4.89 2.13 -1.51", "about_this_form": ["A wider search in r²SCAN has since found a lower form at this site and charge.", "In r²SCAN this form's highest filled level lies over the conduction edge or within 0.3 eV of it, so in a larger cell the band may take its electrons.", "The perfect film here is a lower form of the cell, to which the search for this defect led.", "Its H is bonded as at charge +1, and metals nearby trap the two further electrons. Except in Ga-rich films with no In, such forms nearly always lie over their site's form at +1 in HSE06, even with the Fermi level at the conduction edge."], "nuclei": [{"nucleus": "²H of atom 161", "is": "an H on metal", "neighbours_(and_how_many_O_each_metal_has)": "Zn at 1.60 Å (3 O), Zn at 1.75 Å (4 O); nearest O at 2.58 and 2.63 Å", "C_Q_MHz": {"r²SCAN": 0.077, "LAK": 0.079, "HSE06": 0.08}, "η": {"r²SCAN": 0.21, "LAK": 0.21, "HSE06": 0.2}}, {"nucleus": "¹⁷O of atom 90", "is": "the most changed O within 4 Å", "neighbours_(and_how_many_O_each_metal_has)": "Ga at 1.85 Å (4 O), Zn at 1.90 Å (4 O), Ga at 1.94 Å (3 O)", "from_the_defect_Å": 3.09, "in_the_perfect_film": "Ga at 1.87 Å (4 O), Ga at 1.87 Å (4 O), Zn at 1.92 Å (4 O)", "moved_from_there_Å": 0.2, "in_the_perfect_film_in_r²SCAN": {"C_Q_MHz": 4.95, "η": 0.25}, "C_Q_MHz": {"r²SCAN": 5.25, "LAK": 4.89, "HSE06": 5.42}, "η": {"r²SCAN": 0.49, "LAK": 0.51, "HSE06": 0.52}}, {"nucleus": "⁶⁷Zn of atom 58", "is": "the nearest metal to an H on metal", "neighbours": "O at 1.96, 2.00 and 2.01 Å; H at 1.60 Å; nearest metal Zn at 2.73 Å", "from_the_defect_Å": 1.6, "in_the_perfect_film": "O at 1.95, 1.95, 2.01 and 2.02 Å; nearest metal Zn at 2.64 Å", "moved_from_there_Å": 0.17, "in_the_perfect_film_in_r²SCAN": {"C_Q_MHz": 22.1, "η": 0.12}, "C_Q_MHz": {"r²SCAN": -19.3, "LAK": -19.8, "HSE06": -20.2}, "η": {"r²SCAN": 0.66, "LAK": 0.65, "HSE06": 0.63}}, {"nucleus": "⁷¹Ga of atom 35", "is": "a metal with a share of the trapped electrons", "neighbours": "O at 1.92, 1.94 and 1.95 Å; nearest metal Zn at 2.51 Å", "from_the_defect_Å": 1.69, "in_the_perfect_film": "O at 1.82, 1.83, 1.87 and 1.89 Å; nearest metal Ga at 3.00 Å", "moved_from_there_Å": 0.27, "s_electrons_gained_in_r²SCAN": 0.13, "in_the_perfect_film_in_r²SCAN": {"C_Q_MHz": -12.3, "η": 0.85}, "C_Q_MHz": {"r²SCAN": -26.6, "LAK": -28.0, "HSE06": -28.0}, "η": {"r²SCAN": 0.21, "LAK": 0.19, "HSE06": 0.19}}, {"nucleus": "⁶⁷Zn of atom 52", "is": "a metal with a share of the trapped electrons", "neighbours": "O at 1.96, 1.96 and 2.19 Å; nearest metal Ga at 2.51 Å", "from_the_defect_Å": 1.58, "in_the_perfect_film": "O at 1.88, 1.92, 1.97 and 2.02 Å; nearest metal Zn at 2.64 Å", "moved_from_there_Å": 0.49, "s_electrons_gained_in_r²SCAN": 0.06, "in_the_perfect_film_in_r²SCAN": {"C_Q_MHz": -18.7, "η": 0.7}, "C_Q_MHz": {"r²SCAN": 20.9, "LAK": 21.8, "HSE06": 22.1}, "η": {"r²SCAN": 0.2, "LAK": 0.24, "HSE06": 0.24}}], "other_atoms_within_4_Å": {"columns": "the atom (and its neighbours), its distance from the defect in Å, C_Q in MHz in the perfect film in r²SCAN, the same here in r²SCAN, LAK and HSE06, and η here in r²SCAN", "rows": ["Zn 67 (4 O and 1 H, was 4 O) 1.75 34.3 -8.1 -8.3 -8.3 0.85", "O 153 (InGaZn2, was InGaZn) 2.58 4.04 -3.15 -2.96 -3.28 0.94", "O 110 (InGaZn2) 2.63 -2.46 -2.54 -2.41 -2.68 0.53", "O 106 (InGaZn) 2.72 5.16 5.79 5.50 5.97 0.74", "O 85 (InZn3) 2.73 2.02 3.52 3.23 3.71 0.76", "O 160 (Ga2Zn) 2.76 4.35 4.33 4.10 4.38 0.57", "O 140 (GaZn2) 2.82 -3.27 -2.53 -2.42 -2.67 0.51", "O 72 (In2Zn2) 2.83 3.45 -3.40 -3.12 -3.65 0.76", "O 120 (GaZn2) 2.87 3.60 3.89 3.54 4.04 0.51", "In 13 (5 O) 3.01 -144 -106 -105 -115 0.85", "Ga 21 (4 O) 3.04 -17.6 -16.0 -16.0 -16.8 0.52", "O 101 (GaZn2) 3.23 4.52 4.72 4.33 4.92 0.67", "Ga 18 (4 O) 3.26 -8.3 7.8 7.7 8.3 0.91", "Ga 25 (4 O) 3.29 -19.4 -17.9 -17.8 -18.6 0.80", "O 86 (InGaZn) 3.33 5.49 -4.89 -4.62 -5.05 0.92", "O 84 (InGa2) 3.35 6.01 5.72 5.37 5.95 0.12", "O 143 (In2Zn) 3.43 5.28 5.19 4.75 5.55 0.63", "Zn 48 (4 O) 3.48 15.2 13.8 14.1 14.3 0.82", "O 88 (GaZn3) 3.55 1.92 1.90 1.85 1.93 0.85", "Zn 43 (5 O, was 4 O) 3.70 14.9 9.2 9.5 9.6 0.32", "Zn 53 (4 O) 3.89 34.5 38.4 39.0 38.5 0.41", "Zn 51 (4 O) 3.90 -32.5 -30.4 -30.6 -32.0 0.52", "In 5 (6 O) 3.90 -139 133 132 -138 0.95"]}, "run_times": ["r²SCAN ground state, with core levels and field gradients, in VASP, 2 runs (162 atoms): 663 to 1,074 s each on 16 vCPUs (AMD EPYC, Intel Xeon).", "LAK ground state, with core levels and field gradients, in VASP (162 atoms): 739 s on 16 vCPUs (Intel Xeon).", "HSE06 ground state, with core levels and field gradients, in VASP (162 atoms): 4,310 s on 16 vCPUs (AMD EPYC)."]}